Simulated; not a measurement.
{"formula": "Pb3O2Br2", "space_group": "Pnma", "property": "Bader charges", "method": {"name": "r²SCAN+rVV10, with Bader's analysis of the density", "program": "our DFT code", "known_error": "In our tests on over 100 crystals, our DFT code's and VASP's mean charges of an element differed by 0.01 e in the median, and by about 0.3 e at most, in perchlorates, where our DFT code's match a calculation with all the electrons."}, "notes": ["Sites are numbered by element in the order of the structure's list, and are given only where an element's atoms differ by 0.05 e or more.", "A Bader charge is not an oxidation state: in a salt it's usually smaller, and in an alloy it also counts how the atoms share the space.", "Our own script averages the atoms' charges, and gives any maximum of the density on a bond between two like atoms of a non-metal or metalloid to those atoms.", "The values leave out spin–orbit coupling.", "The remaining notes are on the crystal's structure and ground state.", "The gap in r²SCAN+rVV10 is typically 20 to 30% too narrow, by our tests.", "With spin–orbit coupling a gap in r²SCAN+rVV10 is usually too narrow, so it needn't be nearer the real one than the gap without."], "caution": "The crystal's structure or ground state is in some doubt; see the notes after the results.", "structure": {"cell": {"a": 12.229, "b": 5.876, "c": 9.787}, "sites": [["Pb", "4c", 0.0583, 0.25, 0.2118], ["Pb", "4c", 0.0776, 0.25, 0.5802], ["Pb", "4c", 0.286, 0.25, 0.8698], ["O", "8d", 0.079, 0.0042, 0.3905], ["Br", "4c", 0.3113, 0.25, 0.1966], ["Br", "4c", 0.369, 0.25, 0.5758]], "relaxed_in": "r²SCAN+rVV10", "starting_structure": "a measured one from the Crystallography Open Database"}, "values": {"mean_charges_e": {"Pb": 1.28, "O": -1.23, "Br": -0.68}, "charges_of_unlike_sites_e": {"Pb1": 1.28, "Pb2": 1.31, "Pb3": 1.25}, "mean_basin_volumes_Å3": {"Pb": 25.8, "O": 13.8, "Br": 35.5}}, "ground_state": {"method": "r²SCAN+rVV10", "program": "our DFT code", "energy_above_hull_meV_per_atom": 0, "magnetic_order": "none"}, "notes_on_the_results": {"notes": ["The remaining notes are on the crystal's structure and ground state.", "The ground state's band edges weren't searched for again with spin–orbit coupling, so its gap with that may be too wide."]}, "run_times": {"this_property": ["Our DFT code, r²SCAN+rVV10 single point with Bader charges (28 atoms, 60 k-points): 24 s on 16 vCPUs (AMD EPYC)."]}}